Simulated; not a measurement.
{"material": "amorphous Si₁O₁.₇₁N₀.₁₉ on monolayer WSe₂", "family": "amorphous insulators on monolayer channels", "design": {"channel": "WSe2", "host": "Si", "guest": null, "share": 0.3, "nitrogen": 0.1}, "what": "one periodic stack of amorphous Si₁O₁.₇₁N₀.₁₉ and monolayer WSe₂, with two interfaces", "formula": "W12H8N10O85Se24Si48", "method": "A stack is periodic, with one perfect trigonal prismatic sheet of 12 formula units between the two faces of a film of the insulator. The film was melted and quenched alone by the learned potential PET-MAD, with every mass set to 25 u, and four hydrogens on each face, which extra anions balance (two H₂O in an oxide). Restraints kept it within 21 Å, the anions apart, and each hydrogen on an anion near its face. That potential, with D3's dispersion, laid the sheet on the film and set the stack's height. Then r²SCAN+rVV10 relaxed its atoms for up to about eight steps at Γ, and r²SCAN at one other k-point lined up the sheet and the film's middle by the potentials at their atoms. The insulator's edges are medians over 6 cells of the glass alone, which PET-MAD quenched and r²SCAN relaxed. They are from PBE0 with 1/ε∞ of exact exchange, in one snapshot of PET-MAD's zero-point and 300 K vibrations. The sheet is cut from the 2H crystal, as r²SCAN+rVV10 relaxes that. Its edges are the free sheet's in HSE06, each moved as spin–orbit coupling moves r²SCAN's. The code is our DFT code, but for the crystal, the spin–orbit shifts and the glass's ε∞, which are VASP's.", "check_against_measurements": {"summary": "This method failed its check, against 20 barriers for holes by photoemission on MoS₂ and WS₂ of one or more layers. A change of insulator was 1.31 eV off (root mean square), where 0.5 was allowed and predicting no change gives 1.28. The values were 1.0 eV off, and the worst, one each of TiO₂ and ZnO, 2.5 eV. Three changes of channel on silica were 0.95 eV off, against 0.57. Six conduction edges by internal photoemission were from 0.4 eV too low to 1.4 eV too high. These figures are from before hydrogen was tethered to the anions in the melt. The channel's gap, which the barrier for electrons subtracts, is unchecked, as are the density, the permittivity and the bonds.", "properties": {}}, "caveats": ["The barriers rest on the dipoles of the film's faces, which the potential and the assumed amount of hydrogen set, and the standard errors leave that out. The potential feels no long-range field, and nothing keeps a film unpolarised. So a stack's barriers are for the film's middle, between faces whose own can differ by 2 eV. An insulator that is grown on a sheet may meet it quite differently, and its screening of the sheet's gap isn't included.", "A stack has a gap if r²SCAN gives it over 0.3 eV at its one k-point. The others are averaged in, and the mean is unsound if they are the majority.", "By our own rule, a cell is partly crystallised if its cations' strongest Bragg peak is over half a perfect crystal's. Glassy ones have 0.15 to 0.4 of it, and some lie between.", "The hybrid's gaps of these glasses can miss those of real films by about 2 eV either way. Silica's is 9.9 eV against a measured 8.9 (Afanas'ev and Stesmans, 2000).", "The quick quench leaves defects in some films, such as molecules of water, or silicon with under four anions."], "against_photoemission": "This very pair wasn't compared. In the check's SiO₂ on multilayer WSe₂, the insulator's conduction edge over the channel's valence edge is 0.41 eV below one group's measured value. Nitrogen moves the valence edge, and this design may miss by another amount.", "this_stack": {"electron_barrier_ev": 2.006, "hole_barrier_ev": 4.777, "r2scan_gap_at_one_k_point_ev": 2.279}, "mean_of_all_stacks": {"electron_barrier_ev": 2.07, "hole_barrier_ev": 4.713, "percent_with_a_gap": 100.0}, "partly_crystallised": false, "strongest_bragg_peak_of_the_cations": 0.189, "closest_pair_across_without_hydrogen": {"atoms": "Se–O", "angstrom": 2.9}, "hydrogens_on_no_anion": 0, "oxygens_with_two_or_more_hydrogens": 0, "silicons_with_under_four_anions": 2, "quench_ps": 13.8, "structure_from_learned_potential": {"lattice_angstrom": [[11.424, 0.0, 0.0], [-5.712, 9.894, 0.0], [0.0, 0.0, 27.338]], "sites_fractional": [["W", 0.1836, 0.6894, 0.0539], ["Se", 0.8509, 0.3553, 0.9931], ["Se", 0.8495, 0.3576, 0.1143], ["W", 0.3501, 0.0235, 0.0542], ["Se", 0.0185, 0.6904, 0.9925], ["Se", 0.0162, 0.6888, 0.1143], ["W", 0.1853, 0.1895, 0.0548], ["Se", 0.8516, 0.8579, 0.993], ["Se", 0.8493, 0.8547, 0.1143], ["W", 0.3502, 0.5228, 0.0536], ["Se", 0.0193, 0.1898, 0.9948], ["Se", 0.0173, 0.1896, 0.1153], ["W", 0.5173, 0.8564, 0.054], ["Se", 0.1826, 0.5219, 0.9932], ["Se", 0.1842, 0.5234, 0.1148], ["W", 0.5165, 0.3563, 0.053], ["Se", 0.1841, 0.0234, 0.9932], ["Se", 0.1834, 0.0219, 0.1153], ["W", 0.6831, 0.6902, 0.0525], ["Se", 0.3491, 0.3553, 0.9927], ["Se", 0.3524, 0.3576, 0.1148], ["W", 0.8503, 0.023, 0.0545], ["Se", 0.5156, 0.6898, 0.9924], ["Se", 0.5175, 0.6893, 0.1141], ["W", 0.6833, 0.1894, 0.054], ["Se", 0.3505, 0.857, 0.9936], ["Se", 0.3501, 0.8562, 0.1148], ["W", 0.8508, 0.5237, 0.0528], ["Se", 0.5168, 0.1886, 0.9928], ["Se", 0.5172, 0.1911, 0.1145], ["W", 0.0176, 0.8563, 0.0538], ["Se", 0.6836, 0.5226, 0.9917], ["Se", 0.684, 0.525, 0.1121], ["W", 0.0173, 0.3565, 0.0544], ["Se", 0.6843, 0.0231, 0.9935], ["Se", 0.6833, 0.0232, 0.1151], ["O", 0.9413, 0.8971, 0.8747], ["Si", 0.2031, 0.889, 0.4312], ["O", 0.5323, 0.85, 0.4337], ["O", 0.9266, 0.91, 0.4578], ["O", 0.8954, 0.2905, 0.3084], ["N", 0.0936, 0.8712, 0.2673], ["N", 0.6943, 0.4257, 0.8004], ["O", 0.725, 0.2197, 0.8437], ["O", 0.7863, 0.0347, 0.4541], ["O", 0.2891, 0.4781, 0.8577], ["O", 0.78, 0.1867, 0.6017], ["O", 0.2933, 0.6489, 0.3868], ["O", 0.4798, 0.8427, 0.3378], ["O", 0.4711, 0.373, 0.4344], ["Si", 0.2322, 0.0853, 0.5089], ["Si", 0.9214, 0.7082, 0.5831], ["O", 0.4676, 0.6005, 0.5961], ["N", 0.4655, 0.6825, 0.8216], ["Si", 0.7598, 0.5299, 0.3451], ["O", 0.191, 0.5959, 0.7984], ["Si", 0.4875, 0.7344, 0.624], ["O", 0.3778, 0.0535, 0.6039], ["Si", 0.0265, 0.4963, 0.7952], ["Si", 0.9546, 0.2743, 0.7194], ["Si", 0.5379, 0.5137, 0.4039], ["O", 0.0713, 0.7266, 0.59], ["Si", 0.0562, 0.0274, 0.4279], ["O", 0.9528, 0.0815, 0.6222], ["O", 0.351, 0.6078, 0.2953], ["O", 0.5347, 0.4818, 0.8679], ["N", 0.4012, 0.1971, 0.5193], ["O", 0.7861, 0.3867, 0.661], ["N", 0.9601, 0.3996, 0.7471], ["O", 0.0443, 0.4891, 0.3788], ["Si", 0.8763, 0.243, 0.8498], ["Si", 0.4434, 0.2087, 0.581], ["Si", 0.8567, 0.5491, 0.6737], ["Si", 0.1371, 0.6972, 0.6382], ["Si", 0.9312, 0.7818, 0.2807], ["O", 0.9175, 0.4529, 0.4846], ["O", 0.1171, 0.9441, 0.3995], ["O", 0.0205, 0.6278, 0.6788], ["O", 0.9285, 0.8516, 0.5872], ["Si", 0.5896, 0.9148, 0.3813], ["O", 0.4704, 0.487, 0.2552], ["O", 0.8381, 0.4264, 0.5695], ["Si", 0.1189, 0.4253, 0.6136], ["Si", 0.1545, 0.5965, 0.417], ["Si", 0.5162, 0.2947, 0.4738], ["O", 0.6806, 0.8037, 0.4996], ["O", 0.8634, 0.6383, 0.5294], ["Si", 0.4918, 0.0963, 0.3929], ["Si", 0.9133, 0.1693, 0.4318], ["O", 0.6421, 0.4554, 0.3053], ["Si", 0.5533, 0.406, 0.2561], ["O", 0.9705, 0.9754, 0.784], ["O", 0.7294, 0.8677, 0.8252], ["O", 0.5398, 0.1936, 0.4393], ["O", 0.8652, 0.2075, 0.2184], ["O", 0.0513, 0.2116, 0.7347], ["O", 0.3749, 0.986, 0.2701], ["Si", 0.3352, 0.7088, 0.3323], ["O", 0.6439, 0.8257, 0.6481], ["O", 0.9674, 0.5992, 0.7994], ["O", 0.3512, 0.9577, 0.4055], ["Si", 0.3673, 0.4349, 0.5846], ["O", 0.4512, 0.2443, 0.2569], ["Si", 0.4101, 0.9455, 0.633], ["Si", 0.7405, 0.8819, 0.3086], ["Si", 0.438, 0.5209, 0.8342], ["O", 0.8588, 0.2464, 0.3997], ["Si", 0.5743, 0.7831, 0.7032], ["O", 0.7971, 0.4182, 0.3622], ["O", 0.2652, 0.8361, 0.6569], ["O", 0.4396, 0.4254, 0.7892], ["O", 0.803, 0.5795, 0.723], ["Si", 0.6423, 0.2541, 0.8039], ["O", 0.9865, 0.4023, 0.8457], ["O", 0.6556, 0.4353, 0.2109], ["O", 0.8861, 0.6622, 0.3219], ["O", 0.0009, 0.3162, 0.6533], ["O", 0.6201, 0.7106, 0.744], ["Si", 0.0253, 0.4047, 0.5008], ["O", 0.006, 0.1219, 0.4008], ["O", 0.0531, 0.3983, 0.5589], ["O", 0.4189, 0.3297, 0.6018], ["O", 0.4721, 0.1591, 0.3427], ["O", 0.8417, 0.7008, 0.2313], ["Si", 0.9854, 0.0086, 0.5768], ["O", 0.5314, 0.0276, 0.6726], ["O", 0.6192, 0.7325, 0.2917], ["Si", 0.542, 0.7453, 0.4695], ["O", 0.6958, 0.5665, 0.3919], ["N", 0.5895, 0.9056, 0.7452], ["O", 0.6253, 0.1659, 0.7552], ["Si", 0.2997, 0.6244, 0.8402], ["O", 0.2352, 0.3885, 0.6199], ["O", 0.7172, 0.8975, 0.3667], ["O", 0.4223, 0.6916, 0.6796], ["N", 0.1695, 0.5215, 0.4702], ["O", 0.5988, 0.2597, 0.591], ["O", 0.5165, 0.6128, 0.4401], ["Si", 0.5383, 0.3869, 0.8215], ["N", 0.6448, 0.1807, 0.2633], ["O", 0.2116, 0.9398, 0.4879], ["Si", 0.024, 0.1365, 0.7877], ["O", 0.1512, 0.2026, 0.8243], ["Si", 0.8693, 0.1544, 0.6393], ["Si", 0.9016, 0.3638, 0.3603], ["O", 0.8982, 0.1522, 0.8092], ["O", 0.8192, 0.7059, 0.8051], ["Si", 0.3061, 0.5361, 0.4993], ["Si", 0.6376, 0.0602, 0.7188], ["O", 0.6616, 0.4031, 0.4977], ["O", 0.6116, 0.0645, 0.3812], ["Si", 0.2252, 0.8693, 0.2823], ["O", 0.1737, 0.1344, 0.4643], ["O", 0.8233, 0.6172, 0.6272], ["Si", 0.8676, 0.8586, 0.8215], ["Si", 0.8202, 0.9382, 0.4873], ["O", 0.4946, 0.2262, 0.8265], ["Si", 0.6019, 0.8, 0.7888], ["O", 0.4502, 0.8455, 0.6007], ["O", 0.8859, 0.1841, 0.9029], ["Si", 0.4814, 0.5872, 0.2991], ["O", 0.2822, 0.711, 0.8835], ["Si", 0.489, 0.1412, 0.2844], ["O", 0.1421, 0.0706, 0.5581], ["Si", 0.8149, 0.4806, 0.5181], ["O", 0.1347, 0.7257, 0.4284], ["O", 0.1773, 0.5827, 0.6249], ["N", 0.318, 0.4191, 0.5263], ["Si", 0.7879, 0.1701, 0.2712], ["O", 0.989, 0.2605, 0.4788], ["N", 0.804, 0.1356, 0.6966], ["Si", 0.8238, 0.578, 0.7816], ["O", 0.2263, 0.7456, 0.3092], ["O", 0.8925, 0.0217, 0.5355], ["Si", 0.7484, 0.3114, 0.6083], ["O", 0.4682, 0.5167, 0.3525], ["O", 0.7465, 0.0149, 0.2843], ["O", 0.4144, 0.6943, 0.5057], ["O", 0.8802, 0.8849, 0.2996], ["H", 0.8657, 0.7572, 0.2026], ["H", 0.7336, 0.5267, 0.2131], ["H", 0.6678, 0.2507, 0.2362], ["H", 0.9612, 0.2676, 0.2196], ["H", 0.9013, 0.1088, 0.9006], ["H", 0.8966, 0.8351, 0.9012], ["H", 0.349, 0.7446, 0.9091], ["H", 0.1879, 0.2964, 0.8337]]}, "structure_after_r2scan": {"lattice_angstrom": [[11.424, 0.0, 0.0], [-5.712, 9.894, 0.0], [0.0, 0.0, 27.338]], "sites_fractional": [["W", 0.2103, 0.7073, 0.0536], ["Se", 0.8774, 0.3737, 0.9923], ["Se", 0.8767, 0.3755, 0.1145], ["W", 0.3775, 0.0416, 0.0538], ["Se", 0.0454, 0.7088, 0.9919], ["Se", 0.0437, 0.707, 0.1147], ["W", 0.2117, 0.2077, 0.0545], ["Se", 0.8782, 0.8759, 0.9932], ["Se", 0.8769, 0.8735, 0.1145], ["W", 0.3772, 0.5405, 0.0538], ["Se", 0.0462, 0.208, 0.9937], ["Se", 0.0444, 0.2083, 0.1153], ["W", 0.5438, 0.8737, 0.054], ["Se", 0.21, 0.5399, 0.9927], ["Se", 0.2106, 0.541, 0.1149], ["W", 0.5442, 0.3745, 0.0532], ["Se", 0.2111, 0.0419, 0.9927], ["Se", 0.2111, 0.0404, 0.1153], ["W", 0.7098, 0.7082, 0.0527], ["Se", 0.3765, 0.3736, 0.9926], ["Se", 0.3792, 0.3751, 0.1151], ["W", 0.8771, 0.042, 0.0543], ["Se", 0.5422, 0.7073, 0.9921], ["Se", 0.5443, 0.707, 0.1148], ["W", 0.7102, 0.2074, 0.0536], ["Se", 0.3777, 0.8745, 0.993], ["Se", 0.3769, 0.8742, 0.1149], ["W", 0.8785, 0.5419, 0.0526], ["Se", 0.544, 0.2075, 0.9922], ["Se", 0.5441, 0.2084, 0.1147], ["W", 0.0452, 0.8745, 0.0537], ["Se", 0.7107, 0.5413, 0.9915], ["Se", 0.7123, 0.5436, 0.1125], ["W", 0.0437, 0.3742, 0.0539], ["Se", 0.7095, 0.0398, 0.9931], ["Se", 0.7096, 0.0408, 0.1151], ["O", 0.938, 0.8971, 0.8737], ["Si", 0.1976, 0.8847, 0.4314], ["O", 0.5244, 0.845, 0.4343], ["O", 0.9219, 0.906, 0.4585], ["O", 0.8858, 0.2855, 0.3095], ["N", 0.0855, 0.8659, 0.2673], ["N", 0.6885, 0.4235, 0.8], ["O", 0.7197, 0.2186, 0.8444], ["O", 0.7799, 0.0294, 0.4542], ["O", 0.2814, 0.4741, 0.8575], ["O", 0.7738, 0.1816, 0.6018], ["O", 0.2864, 0.6421, 0.3865], ["O", 0.472, 0.8381, 0.3382], ["O", 0.4652, 0.368, 0.4341], ["Si", 0.2265, 0.082, 0.5086], ["Si", 0.9168, 0.7041, 0.5831], ["O", 0.4616, 0.5956, 0.5963], ["N", 0.4576, 0.678, 0.8213], ["Si", 0.7523, 0.5252, 0.345], ["O", 0.185, 0.5882, 0.7961], ["Si", 0.4813, 0.7296, 0.6241], ["O", 0.3724, 0.0489, 0.6039], ["Si", 0.02, 0.493, 0.7946], ["Si", 0.9462, 0.2702, 0.7207], ["Si", 0.5299, 0.5086, 0.4035], ["O", 0.067, 0.7231, 0.5898], ["Si", 0.0501, 0.0221, 0.4275], ["O", 0.9474, 0.0783, 0.6221], ["O", 0.3446, 0.6039, 0.2949], ["O", 0.529, 0.4798, 0.8674], ["N", 0.3955, 0.1932, 0.5193], ["O", 0.7784, 0.3817, 0.6609], ["N", 0.9483, 0.3959, 0.7468], ["O", 0.0363, 0.4847, 0.3791], ["Si", 0.871, 0.2417, 0.8507], ["Si", 0.4378, 0.2041, 0.581], ["Si", 0.8519, 0.5442, 0.6739], ["Si", 0.1326, 0.692, 0.6376], ["Si", 0.9233, 0.7756, 0.2809], ["O", 0.9116, 0.447, 0.4846], ["O", 0.1103, 0.938, 0.3995], ["O", 0.0157, 0.6202, 0.6779], ["O", 0.9242, 0.8479, 0.587], ["Si", 0.5821, 0.9093, 0.3817], ["O", 0.4632, 0.4818, 0.2552], ["O", 0.8328, 0.421, 0.5694], ["Si", 0.1132, 0.4201, 0.6133], ["Si", 0.1482, 0.5913, 0.4169], ["Si", 0.5107, 0.2908, 0.4739], ["O", 0.6743, 0.7973, 0.499], ["O", 0.8586, 0.6335, 0.5295], ["Si", 0.4867, 0.0925, 0.3931], ["Si", 0.9068, 0.1636, 0.4316], ["O", 0.6364, 0.4515, 0.3047], ["Si", 0.5466, 0.4011, 0.2554], ["O", 0.962, 0.9727, 0.7834], ["O", 0.7221, 0.8627, 0.8254], ["O", 0.5344, 0.1891, 0.4398], ["O", 0.8585, 0.2014, 0.2194], ["O", 0.0455, 0.2105, 0.7356], ["O", 0.367, 0.9817, 0.2726], ["Si", 0.328, 0.7038, 0.3321], ["O", 0.6376, 0.8198, 0.6483], ["O", 0.9632, 0.5979, 0.7994], ["O", 0.3454, 0.9543, 0.4055], ["Si", 0.3613, 0.4299, 0.5847], ["O", 0.4438, 0.2396, 0.2575], ["Si", 0.4051, 0.9411, 0.633], ["Si", 0.734, 0.8764, 0.3094], ["Si", 0.4302, 0.517, 0.8342], ["O", 0.8519, 0.2422, 0.4007], ["Si", 0.5678, 0.7778, 0.7034], ["O", 0.7881, 0.4133, 0.3636], ["O", 0.2603, 0.8306, 0.6567], ["O", 0.4319, 0.4213, 0.7891], ["O", 0.8002, 0.5778, 0.7228], ["Si", 0.6374, 0.252, 0.8042], ["O", 0.9813, 0.4006, 0.8452], ["O", 0.646, 0.428, 0.2098], ["O", 0.8806, 0.6565, 0.3222], ["O", 0.9952, 0.3133, 0.6531], ["O", 0.6119, 0.7044, 0.7442], ["Si", 0.0195, 0.3984, 0.5006], ["O", 0.9983, 0.1153, 0.4004], ["O", 0.0464, 0.3904, 0.5587], ["O", 0.4137, 0.325, 0.6019], ["O", 0.4695, 0.1581, 0.3433], ["O", 0.8321, 0.695, 0.2322], ["Si", 0.9793, 0.0047, 0.5768], ["O", 0.5261, 0.0235, 0.6726], ["O", 0.6124, 0.7274, 0.2923], ["Si", 0.5349, 0.7398, 0.4696], ["O", 0.6882, 0.564, 0.3914], ["N", 0.5841, 0.9011, 0.7448], ["O", 0.6191, 0.1616, 0.7559], ["Si", 0.2913, 0.6201, 0.8394], ["O", 0.2293, 0.3831, 0.6198], ["O", 0.7085, 0.8896, 0.3676], ["O", 0.4156, 0.6873, 0.6797], ["N", 0.1636, 0.5156, 0.4699], ["O", 0.5933, 0.255, 0.5902], ["O", 0.5067, 0.6066, 0.44], ["Si", 0.5324, 0.3846, 0.8212], ["N", 0.6368, 0.1736, 0.2632], ["O", 0.2057, 0.9359, 0.4879], ["Si", 0.0162, 0.1337, 0.7886], ["O", 0.1422, 0.1984, 0.8257], ["Si", 0.8644, 0.1518, 0.6397], ["Si", 0.8928, 0.359, 0.3611], ["O", 0.8904, 0.1498, 0.8095], ["O", 0.8127, 0.7031, 0.8047], ["Si", 0.3005, 0.5308, 0.4993], ["Si", 0.6315, 0.0562, 0.7193], ["O", 0.6562, 0.3995, 0.4978], ["O", 0.606, 0.0597, 0.3816], ["Si", 0.2169, 0.8643, 0.283], ["O", 0.169, 0.1303, 0.4634], ["O", 0.8193, 0.6131, 0.6272], ["Si", 0.8613, 0.8556, 0.8215], ["Si", 0.8138, 0.9328, 0.4874], ["O", 0.4895, 0.2245, 0.8264], ["Si", 0.5947, 0.7953, 0.7891], ["O", 0.4456, 0.8416, 0.6005], ["O", 0.8836, 0.1871, 0.9039], ["Si", 0.4744, 0.582, 0.2988], ["O", 0.2682, 0.7072, 0.8805], ["Si", 0.4827, 0.1377, 0.2849], ["O", 0.1359, 0.0681, 0.5575], ["Si", 0.8098, 0.4758, 0.5181], ["O", 0.1302, 0.7216, 0.4287], ["O", 0.1737, 0.5787, 0.623], ["N", 0.3126, 0.4138, 0.5263], ["Si", 0.7809, 0.165, 0.2718], ["O", 0.9841, 0.2544, 0.4786], ["N", 0.7979, 0.1324, 0.6967], ["Si", 0.8193, 0.5759, 0.7817], ["O", 0.2184, 0.7401, 0.3096], ["O", 0.8841, 0.0154, 0.5359], ["Si", 0.7423, 0.3065, 0.6083], ["O", 0.459, 0.5105, 0.3523], ["O", 0.7408, 0.0105, 0.2861], ["O", 0.408, 0.6891, 0.5062], ["O", 0.8733, 0.8783, 0.3012], ["H", 0.856, 0.7496, 0.2029], ["H", 0.7239, 0.5194, 0.2109], ["H", 0.6552, 0.2339, 0.2331], ["H", 0.9535, 0.2659, 0.219], ["H", 0.9096, 0.1189, 0.9035], ["H", 0.8981, 0.8386, 0.9015], ["H", 0.3332, 0.7513, 0.9062], ["H", 0.1787, 0.2915, 0.8361]]}, "definitions": "The barrier for holes is the channel's valence edge less the insulator's, and that for electrons is the insulator's conduction edge less the channel's. By our own rule, the glass's valence edge passes over one filled level for every 20 anions, which in oxides usually puts it 0.2 to 0.7 eV under the highest, and with nitrogen can put it further. Its conduction edge passes over up to as many empty levels that are spread over fewer than ten atoms.", "run_times": ["r²SCAN and HSE06 on the channel in our DFT code, 2 runs (3 to 12 atoms): 24 to 45 s each on 16 vCPUs (AMD EPYC, Intel Xeon).", "melt, quench and vibrations of the glass with PET-MAD, 6 runs (119 atoms): 1,652 to 2,579 s each on 4 vCPUs (AMD EPYC).", "r²SCAN relaxation of the glass in our DFT code, 6 runs (119 atoms): 101 to 241 s each on 16 vCPUs (AMD EPYC, Intel Xeon).", "levels of the glass in our DFT code, once with HSE06 and twice with dielectric-dependent PBE0, 6 runs (119 atoms): 208 to 285 s each on 16 vCPUs (AMD EPYC).", "melt and quench of the film with PET-MAD, 16 runs (151 atoms): 2,203 to 2,420 s each on 4 vCPUs (AMD EPYC).", "relaxation of the sheet on the film with PET-MAD and D3, 16 runs (187 atoms): 458 to 989 s each on 4 vCPUs (AMD EPYC).", "r²SCAN+rVV10 relaxation of the stack in our DFT code, 16 runs (187 atoms): 73 to 184 s each on 16 vCPUs (AMD EPYC, Intel Xeon)."]}